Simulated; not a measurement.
{"formula": "RhBe", "space_group": "Pm-3m", "property": "phonon-limited electrical resistivity", "method": {"name": "Harmonic phonons and their coupling to the electrons by linear response in r²SCAN, without spin–orbit coupling, and then the Boltzmann equation, whose result our own script scales to the converged plasma energy", "program": "dft", "known_error": "In our tests it gave 0.35 to 1.6 times the measured resistivities of 37 compounds, and typically 0.85 times."}, "notes": ["The mesh of phonons stands for a supercell 12 Å wide. The electrons' smearing of 0.4 eV, with which the phonons were calculated, can hide a weak charge-density wave. For the sums over the Fermi surface, the phonons and their coupling were interpolated onto a much denser mesh.", "The wire is a square one along an edge of the cubic cell, whose walls scatter every electron diffusely. Wires in other directions may differ: in our two tests on cubic metals, they gave up to 7% more in NiAl, and about twice as much in ReO₃.", "In our tests on 20 superconductors, λ in r²SCAN was typically 1.5 times the value inferred from experiment."], "caution": "Some of these results are doubtful; see the notes after them.", "values": {"resistivity_300K_microohm_cm": 6.0, "resistivity_rise_300K_percent_per_K": 0.4, "resistivity_77K_microohm_cm": 0.72, "resistivity_of_8nm_wire_along_best_of_three_axes_300K_microohm_cm": 12, "current_weighted_mean_free_path_300K_nm": 9.8, "drude_lifetime_300K_fs": 10, "electronic_thermal_conductivity_by_wiedemann_franz_300K_W_per_m_K": 120, "plasma_energy_eV": 8.8, "root_mean_square_fermi_speed_1e6_m_per_s": 0.71, "states_of_both_spins_at_fermi_level_per_eV_per_atom": 0.63, "electron_phonon_coupling_lambda": 0.36, "transport_electron_phonon_coupling": 0.47, "phonon_energy_below_which_half_of_the_transport_coupling_lies_meV": 21, "phonon_energy_below_which_half_of_the_resistivity_at_77K_lies_meV": 18}, "structure": {"cell": {"a": 2.764}, "sites": [["Rh", "1a", 0, 0, 0], ["Be", "1b", 0.5, 0.5, 0.5]], "relaxed_in": "r²SCAN", "starting_structure": "a calculated one from the Materials Project"}, "ground_state": {"method": "r²SCAN", "program": "dft", "energy_above_hull_meV_per_atom": 0, "magnetic_order": "none"}, "notes_on_the_results": {"notes": ["In μΩ cm, the resistivity is 1207 times the transport coupling, λ_tr, over the square of the plasma energy in eV, times 0.90 for how fully 300 K excites the phonons, and times 0.91 for the rest: the current favours the states that scatter least, and the bands change within kT of the Fermi level. The rise with temperature and the value at 77 K are by Ziman's formula, which at 77 K lay 10 to 80% above the full Boltzmann equation in our tests.", "The mean free path isn't scaled to the converged plasma energy, and its convergence with the mesh for the Fermi surface wasn't checked. With an eighth of the points on the mesh for the Fermi surface, the resistivity comes out within 1%, and the wire's differs by under 1%. The full mesh's density of states is within 3% of the converged one. The phonons' own mesh wasn't refined. At q = (0.5, 0, 0) and q = (0.5, 0.5, 0) in the reciprocal axes of the cell that is given, where a distortion would double the primitive cell, the phonons are merely interpolated, so an instability there could be missed."]}, "run_times": {"this_property": ["r²SCAN single point (2 atoms, 500 k-points): 2 s on 4 vCPUs (AMD EPYC 9R45).", "r²SCAN relaxation, 2 runs (2 atoms, 4 steps): 6 s (4,394 k-points) and 9 s (9,826 k-points) on 4 vCPUs.", "r²SCAN DFPT electron–phonon coupling with its ground state, Boltzmann resistivity and Eliashberg equations (2 atoms, 1,458 k-points, 54-point q-mesh, 35,152-point fine k- and q-mesh): 2.0 min on 16 vCPUs (Intel Xeon).", "Together these used 33 vCPU-minutes."]}}